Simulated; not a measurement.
{"formula": "Nb2Mn3Ru", "space_group": "P6_3/mmc", "property": "electric field gradients and quadrupole couplings", "method": {"name": "r²SCAN", "program": "dft", "known_error": "In our tests on 74 crystals, none a known magnet or with a U, 83 quadrupole couplings lay typically 10% from the measured ones, but small ones can be far off, and in four salts with nearly degenerate d orbitals Fe's Mössbauer splittings were mostly 1.6 to 3 times too large."}, "notes": ["The gradients are for atoms at rest. Vzz is the tensor's principal value of largest size. A coupling is the size of eQVzz/h, for the isotope's tabulated quadrupole moment Q (Stone, IAEA, INDC(NDS)-0833, 2021).", "The remaining notes are on the crystal's structure and ground state.", "A non-collinear magnetic order, of which none was calculated, may be lower.", "r²SCAN can give a metal moments that are too large, or that the real one lacks, and can choose the wrong order.", "r²SCAN's large moments on Mn made several metals' volumes over 5% too large in our tests."], "caution": "Some of these results are doubtful; see the notes after them.", "structure": {"cell": {"a": 4.992, "c": 8.219}, "sites": [["Nb", "4f", "1/3", "2/3", 0.0651], ["Mn", "6h", 0.8291, 0.6582, 0.25], ["Ru", "2a", 0, 0, 0]], "relaxed_in": "r²SCAN", "starting_structure": "a calculated one, made by putting other elements into a structure from the Materials Project or the Crystallography Open Database and relaxing it with the learned potential PET-OMat"}, "values": {"sites": {"Nb": {"Vzz_1e21_V_per_m2": -1.19, "asymmetry": 0.68, "Vzz_axis": "towards a neighbouring Ru", "isotope": "93Nb", "quadrupole_coupling_size_MHz": 9.17, "highest_NQR_line_MHz": 1.47}, "Mn": {"Vzz_1e21_V_per_m2": 2.24, "asymmetry": 0.26, "isotope": "55Mn", "quadrupole_coupling_size_MHz": 17.9, "highest_NQR_line_MHz": 5.29}, "Ru": {"Vzz_1e21_V_per_m2": -2.66, "asymmetry": 0.25, "isotope": "101Ru", "quadrupole_coupling_size_MHz": 29.6, "highest_NQR_line_MHz": 8.77}}}, "ground_state": {"method": "r²SCAN", "program": "dft", "energy_above_hull_meV_per_atom": 0, "magnetic_order": "antiferromagnetic"}, "notes_on_the_results": {"notes": ["By Löwdin's projections, Nb's d orbitals hold 4.38 electrons, and dxy + dx²−y² − (dxz + dyz)/2 − dz² is 0.00, with z along the axis of Vzz. These counts move charge from anions to cations, so they compare only between sites with like neighbours, and to about 0.03 electron. A positive imbalance makes Vzz more positive, but uneven p orbitals, which aren't counted, often outweigh it.", "At Mn and Ru, a coarser mesh of k-points may change the gradient by up to a quarter, or by 0.04 × 10²¹ V/m² where it is small.", "The gradients are those of the magnetic state, whose order, uneven filling of the orbitals or slight distortion can give a site a gradient or an asymmetry that the structure's symmetry forbids. Where it makes a site's atoms differ, the largest is given. Vzz runs from +1.40 to +2.24 at Mn. An NQR line leaves out the hyperfine field of that order, which would split it.", "The remaining notes are on the crystal's structure and ground state.", "In its magnetic order, a distortion strains the crystal by up to 1.1% and shifts atoms by up to 0.09 Å, which is averaged out in the structure that is given."]}, "run_times": {"this_property": ["r²SCAN single point with electric field gradients, 2 runs (24 atoms, spin-polarised): 72 s (250 k-points) and 2.4 min (588 k-points) on 16 vCPUs (AMD EPYC).", "r²SCAN single point (24 atoms, 250 k-points, spin-polarised): 97 s on 16 vCPUs (AMD EPYC).", "Together these used 83 vCPU-minutes."]}}